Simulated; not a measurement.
{"formula": "NdB4", "space_group": "P4/mbm", "property": "shifts of the vibrations at Γ with pressure", "method": {"name": "harmonic modes at Γ, from force constants by perturbation theory in r²SCAN, in cells with 2% less and more volume, with the shape and atoms relaxed", "program": "Our DFT code, with our own scripts for the modes and their slopes", "known_error": "In our only test on a metal, Sb, the slope was nearly twice the measured one, while in 14 insulators without moments, half of 62 measured slopes, all under 10 cm⁻¹ per GPa, were met within 0.4."}, "notes": ["A Grüneisen parameter is −d ln ν/d ln V, and a slope is that times the frequency over the bulk modulus, both at zero pressure and 0 K.", "In our tests, two codes' Grüneisen parameters differed by up to 0.15 for lines above 170 cm⁻¹, and mostly by up to 0.4 for those from 90 to 150, and none under 90 was compared. For a line near 90 cm⁻¹ that pressure softens fast, they were −5.9 and −4.4.", "In our tests on 20 non-magnetic metals in r²SCAN, 1.5 times the k-points along each axis changed the highest line's Grüneisen parameter by 3% or less in 18, and by 10 and 14% in the other two.", "The k-points can move a metal's low modes far: in our tests a denser mesh raised one by half in one metal, and made a large imaginary one real in another.", "Our tests of these vibrations against measurement had no crystal with a partly filled 4f shell in the core.", "The remaining notes are on the crystal's structure and ground state.", "Nd is calculated as trivalent, with its 4f electrons held in the core, so their moment and levels are left out. Its PAW file is pslibrary's, regenerated with an added f projector that was set by agreement with VASP."], "caution": "Some of these results are doubtful; see the notes after them.", "values": {"highest_mode_slope_cm-1_per_GPa": 8.5, "highest_mode_gruneisen_parameter": 1.36, "least_gruneisen_parameter_of_modes_from_50_cm-1": 0.47, "modes": [{"frequency_cm-1": 115, "symmetry": "A1g", "allowed_in": "Raman", "gruneisen_parameter": 1.5, "slope_cm-1_per_GPa": 1.0, "kinetic_energy_and_motion": "Nd 100%"}, {"frequency_cm-1": 124, "symmetry": "Eg", "allowed_in": "Raman", "gruneisen_parameter": 2.1, "slope_cm-1_per_GPa": 1.5, "kinetic_energy_and_motion": "Nd 100%"}, {"frequency_cm-1": 127, "symmetry": "B1u", "allowed_in": "neither Raman nor infrared", "gruneisen_parameter": 2.0, "slope_cm-1_per_GPa": 1.4, "kinetic_energy_and_motion": "Nd 99%"}, {"frequency_cm-1": 138, "symmetry": "Eu", "allowed_in": "infrared", "gruneisen_parameter": 1.4, "slope_cm-1_per_GPa": 1.0, "kinetic_energy_and_motion": "Nd 93%"}, {"frequency_cm-1": 144, "symmetry": "B2g", "allowed_in": "Raman", "gruneisen_parameter": 1.7, "slope_cm-1_per_GPa": 1.3, "kinetic_energy_and_motion": "Nd 100%"}, {"frequency_cm-1": 151, "symmetry": "B1g", "allowed_in": "Raman", "gruneisen_parameter": 1.8, "slope_cm-1_per_GPa": 1.5, "kinetic_energy_and_motion": "Nd 100%"}, {"frequency_cm-1": 174, "symmetry": "A2g", "allowed_in": "neither Raman nor infrared", "gruneisen_parameter": 1.72, "slope_cm-1_per_GPa": 1.7, "kinetic_energy_and_motion": "Nd 100%"}, {"frequency_cm-1": 269, "symmetry": "A2u", "allowed_in": "infrared", "gruneisen_parameter": 2.0, "slope_cm-1_per_GPa": 3.0, "kinetic_energy_and_motion": "B 78%, Nd 22%"}, {"frequency_cm-1": 278, "symmetry": "Eu", "allowed_in": "infrared", "gruneisen_parameter": 1.63, "slope_cm-1_per_GPa": 2.5, "kinetic_energy_and_motion": "B 73%, Nd 27%"}, {"frequency_cm-1": 324, "symmetry": "A1u", "allowed_in": "neither Raman nor infrared", "gruneisen_parameter": 1.14, "slope_cm-1_per_GPa": 2.0, "kinetic_energy_and_motion": "B 100%"}, {"frequency_cm-1": 364, "symmetry": "Eu", "allowed_in": "infrared", "gruneisen_parameter": 0.91, "slope_cm-1_per_GPa": 1.9, "kinetic_energy_and_motion": "B 98%"}, {"frequency_cm-1": 366, "symmetry": "B1u", "allowed_in": "neither Raman nor infrared", "gruneisen_parameter": 1.09, "slope_cm-1_per_GPa": 2.2, "kinetic_energy_and_motion": "B 99%"}, {"frequency_cm-1": 416, "symmetry": "A2u", "allowed_in": "infrared", "gruneisen_parameter": 0.68, "slope_cm-1_per_GPa": 1.6, "kinetic_energy_and_motion": "B 99%"}, {"frequency_cm-1": 417, "symmetry": "Eg", "allowed_in": "Raman", "gruneisen_parameter": 0.78, "slope_cm-1_per_GPa": 1.8, "kinetic_energy_and_motion": "B 100%"}, {"frequency_cm-1": 465, "symmetry": "A2g", "allowed_in": "neither Raman nor infrared", "gruneisen_parameter": 0.69, "slope_cm-1_per_GPa": 1.8, "kinetic_energy_and_motion": "B 100%"}, {"frequency_cm-1": 524, "symmetry": "A1g", "allowed_in": "Raman", "gruneisen_parameter": 1.09, "slope_cm-1_per_GPa": 3.2, "kinetic_energy_and_motion": "B 100%"}, {"frequency_cm-1": 528, "symmetry": "Eu", "allowed_in": "infrared", "gruneisen_parameter": 1.22, "slope_cm-1_per_GPa": 3.6, "kinetic_energy_and_motion": "B 100%"}, {"frequency_cm-1": 532, "symmetry": "Eu", "allowed_in": "infrared", "gruneisen_parameter": 1.14, "slope_cm-1_per_GPa": 3.4, "kinetic_energy_and_motion": "B 100%"}, {"frequency_cm-1": 574, "symmetry": "Eg", "allowed_in": "Raman", "gruneisen_parameter": 0.5, "slope_cm-1_per_GPa": 1.6, "kinetic_energy_and_motion": "B 100%"}, {"frequency_cm-1": 593, "symmetry": "B2u", "allowed_in": "neither Raman nor infrared", "gruneisen_parameter": 1.07, "slope_cm-1_per_GPa": 3.5, "kinetic_energy_and_motion": "B 100%"}, {"frequency_cm-1": 594, "symmetry": "Eu", "allowed_in": "infrared", "gruneisen_parameter": 1.06, "slope_cm-1_per_GPa": 3.5, "kinetic_energy_and_motion": "B 100%"}, {"frequency_cm-1": 595, "symmetry": "B1g", "allowed_in": "Raman", "gruneisen_parameter": 1.02, "slope_cm-1_per_GPa": 3.4, "kinetic_energy_and_motion": "B 100%"}, {"frequency_cm-1": 600, "symmetry": "Eg", "allowed_in": "Raman", "gruneisen_parameter": 0.47, "slope_cm-1_per_GPa": 1.6, "kinetic_energy_and_motion": "B 100%"}, {"frequency_cm-1": 605, "symmetry": "B1u", "allowed_in": "neither Raman nor infrared", "gruneisen_parameter": 0.96, "slope_cm-1_per_GPa": 3.2, "kinetic_energy_and_motion": "B 100%"}, {"frequency_cm-1": 652, "symmetry": "B2g", "allowed_in": "Raman", "gruneisen_parameter": 1.13, "slope_cm-1_per_GPa": 4.1, "kinetic_energy_and_motion": "B 100%; stretches B–B"}, {"frequency_cm-1": 678, "symmetry": "B1g", "allowed_in": "Raman", "gruneisen_parameter": 0.77, "slope_cm-1_per_GPa": 2.9, "kinetic_energy_and_motion": "B 100%"}, {"frequency_cm-1": 680, "symmetry": "Eu", "allowed_in": "infrared", "gruneisen_parameter": 1.14, "slope_cm-1_per_GPa": 4.3, "kinetic_energy_and_motion": "B 100%"}, {"frequency_cm-1": 682, "symmetry": "B2g", "allowed_in": "Raman", "gruneisen_parameter": 1.55, "slope_cm-1_per_GPa": 5.9, "kinetic_energy_and_motion": "B 100%; stretches B–B"}, {"frequency_cm-1": 706, "symmetry": "A2g", "allowed_in": "neither Raman nor infrared", "gruneisen_parameter": 0.69, "slope_cm-1_per_GPa": 2.7, "kinetic_energy_and_motion": "B 100%"}, {"frequency_cm-1": 707, "symmetry": "Eg", "allowed_in": "Raman", "gruneisen_parameter": 1.08, "slope_cm-1_per_GPa": 4.3, "kinetic_energy_and_motion": "B 100%; stretches B–B"}, {"frequency_cm-1": 720, "symmetry": "Eg", "allowed_in": "Raman", "gruneisen_parameter": 1.06, "slope_cm-1_per_GPa": 4.3, "kinetic_energy_and_motion": "B 100%; stretches B–B"}, {"frequency_cm-1": 721, "symmetry": "A1g", "allowed_in": "Raman", "gruneisen_parameter": 1.26, "slope_cm-1_per_GPa": 5.0, "kinetic_energy_and_motion": "B 100%; stretches B–B"}, {"frequency_cm-1": 862, "symmetry": "B2g", "allowed_in": "Raman", "gruneisen_parameter": 1.34, "slope_cm-1_per_GPa": 6.4, "kinetic_energy_and_motion": "B 100%; stretches B–B"}, {"frequency_cm-1": 878, "symmetry": "A1u", "allowed_in": "neither Raman nor infrared", "gruneisen_parameter": 0.94, "slope_cm-1_per_GPa": 4.6, "kinetic_energy_and_motion": "B 100%; stretches B–B"}, {"frequency_cm-1": 888, "symmetry": "A2u", "allowed_in": "infrared", "gruneisen_parameter": 0.91, "slope_cm-1_per_GPa": 4.5, "kinetic_energy_and_motion": "B 100%; stretches B–B"}, {"frequency_cm-1": 894, "symmetry": "B1g", "allowed_in": "Raman", "gruneisen_parameter": 1.44, "slope_cm-1_per_GPa": 7.2, "kinetic_energy_and_motion": "B 100%; stretches B–B"}, {"frequency_cm-1": 898, "symmetry": "A1g", "allowed_in": "Raman", "gruneisen_parameter": 1.3, "slope_cm-1_per_GPa": 6.5, "kinetic_energy_and_motion": "B 100%; stretches B–B"}, {"frequency_cm-1": 902, "symmetry": "Eu", "allowed_in": "infrared", "gruneisen_parameter": 1.3, "slope_cm-1_per_GPa": 6.5, "kinetic_energy_and_motion": "B 100%; stretches B–B"}, {"frequency_cm-1": 916, "symmetry": "A2g", "allowed_in": "neither Raman nor infrared", "gruneisen_parameter": 1.35, "slope_cm-1_per_GPa": 6.9, "kinetic_energy_and_motion": "B 100%; stretches B–B"}, {"frequency_cm-1": 925, "symmetry": "Eu", "allowed_in": "infrared", "gruneisen_parameter": 1.33, "slope_cm-1_per_GPa": 6.9, "kinetic_energy_and_motion": "B 100%; stretches B–B"}, {"frequency_cm-1": 1097, "symmetry": "A2g", "allowed_in": "neither Raman nor infrared", "gruneisen_parameter": 1.42, "slope_cm-1_per_GPa": 8.7, "kinetic_energy_and_motion": "B 100%; stretches B–B"}, {"frequency_cm-1": 1116, "symmetry": "A1g", "allowed_in": "Raman", "gruneisen_parameter": 1.36, "slope_cm-1_per_GPa": 8.5, "kinetic_energy_and_motion": "B 100%; stretches B–B"}], "bulk_modulus_GPa": 180, "percent_change_of_axes_for_1_percent_of_volume": {"a": 0.33, "c": 0.34}}, "structure": {"cell": {"a": 7.239, "c": 4.12}, "sites": [["Nd", "4g", 0.1824, 0.6824, 0], ["B", "4e", 0, 0, 0.2051], ["B", "4h", 0.4117, 0.9117, 0.5], ["B", "8j", 0.0388, 0.1737, 0.5]], "relaxed_in": "r²SCAN", "starting_structure": "a measured one from the Crystallography Open Database"}, "ground_state": {"method": "r²SCAN", "program": "our DFT code", "energy_above_hull_meV_per_atom": 0, "magnetic_order_without_4f_moments": "none"}, "notes_on_the_results": {"notes": ["If it's really a metal, free electrons largely hide the infrared lines.", "A separate calculation of its harmonic spectrum, by frozen waves, found no imaginary mode at its own wavevectors."]}, "run_times": {"this_property": ["Our DFT code, r²SCAN relaxation in a fixed cell, 5 runs (20 atoms, 400 k-points): from 10 s (3 steps) to 18 s (4 steps) on 16 vCPUs, summing to 71 s.", "Our DFT code, r²SCAN DFPT Γ-point phonons with their ground state, 3 runs (20 atoms, 400 k-points): 5.7 to 7.9 min each on 16 vCPUs (Intel Xeon), summing to 21 min.", "Together these used 6.0 vCPU-hours."]}}